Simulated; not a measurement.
{"formula": "Ta2Ni3Si", "space_group": "P6_3/mmc", "property": "orbital make-up of the electronic states", "method": {"name": "r²SCAN, with Löwdin's projections of the states", "program": "our DFT code", "known_error": "In our tests on 61 crystals, our DFT code and VASP agreed within 0.05 eV on a centre and 1 point on a share nine times in ten, but another choice of orbitals often changes a share by 10 to 60% of itself, and typically moves a centre by 0.1 eV, or by 0.3 for an early metal's d and 0.7 for a metal's p."}, "notes": ["Our DFT code projects the states on free atoms' orbitals, made orthogonal by Löwdin's method, and our own script averages over energy, so counts and shares are approximate.", "A shell's centre is the mean energy of the middle 80% of its filled states, over all its element's atoms, and its marks are the means around their 10% and 90% points. Its count includes its share of the bonds, so a formally empty shell has one too.", "Energies are from the Fermi level, and states are counted down to −12 eV, or −17 for Ta 5d and Si 3p. A shell may have gaps between its marks, so its centre is a mean and needn't be a level. Weight in a distant band can pull a mark far out, and the centre too.", "Densities of states are of both spins, and are converged to about 5%, except beside narrow peaks and in dips. Those at the Fermi level are averaged over about 0.1 eV, so beside a steep edge they take in its tail.", "The rest of the states lies in shells that aren't named, such as most elements' outer s, or in no orbital, as between the atoms. Most metals' empty p shells aren't projected on, so their neighbours' counts and shares take in part of that weight.", "These states are calculated without spin–orbit coupling, which would split Ta 5d.", "The remaining notes are on the crystal's structure and ground state.", "r²SCAN can give a metal moments that are too large, or that the real one lacks, and can choose the wrong order."], "structure": {"cell": {"a": 4.832, "c": 7.614}, "sites": [["Ta", "4f", "1/3", "2/3", 0.0623], ["Ni", "6h", 0.8313, 0.6626, 0.25], ["Si", "2a", 0, 0, 0]], "relaxed_in": "r²SCAN", "starting_structure": "a calculated one from the Materials Project"}, "values": {"filled_shells": {"Ta 5d": {"electrons_per_atom": 4.1, "centre_eV": -2.61, "lower_mark_eV": -5.7, "upper_mark_eV": -0.4}, "Ni 3d": {"electrons_per_atom": 8.8, "centre_eV": -2.59, "lower_mark_eV": -4.4, "upper_mark_eV": -1.0}, "Si 3p": {"electrons_per_atom": 3.2, "centre_eV": -4.51, "lower_mark_eV": -7.0, "upper_mark_eV": -1.1}}, "states_at_the_fermi_level_per_eV_per_atom": 0.58, "mean_states_per_eV_per_atom_in_ranges_from_the_fermi_level": {"−1.5 to 0 eV": 1.04, "−0.3 to 0 eV": 0.77, "0 to 0.3 eV": 0.52, "0 to 1.5 eV": 0.59}, "shares_at_the_fermi_level_percent": {"Ta 5d": 47, "Ni 3d": 35, "Si 3p": 5, "the rest": 14}, "states_at_the_fermi_level_per_eV_per_atom_of_its_element": {"Ta 5d": 0.82, "Ni 3d": 0.4, "Si 3p": 0.16}}, "ground_state": {"method": "r²SCAN", "program": "our DFT code", "energy_above_hull_meV_per_atom": 19, "magnetic_order": "ferromagnetic"}, "notes_on_the_results": {"notes": ["Within 1.5 eV of the Fermi level the density of states, per eV and atom and averaged over about 0.1 eV, is highest (1.60) at −1.30 eV. Within 1.5 eV of the Fermi level it is lowest (0.28) at +1.25 eV."]}, "run_times": {"this_property": ["Our DFT code, r²SCAN single point with density of states (12 atoms, 405 k-points, 2,304-point k-mesh for the density of states, spin-polarised): 37 s on 16 vCPUs (AMD EPYC)."]}}